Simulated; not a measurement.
{"formula": "Pt3Sn2Ge2", "space_group": "C2/m", "property": "relaxed structure and formation energy", "method": {"name": "r²SCAN", "program": "our DFT code", "known_error": "On alloys and other crystals with few anions or none in our tests, it missed measured formation enthalpies by 0.05 eV per atom and volumes by 1.5% on average. Its competing phases and elements may have used any of our builds. Put on one zero, their energies agreed within 0.13 meV per atom in nine of ten, but about one magnetic run in fifty ended in another state."}, "notes": ["The values with spin–orbit coupling rest on a further run, with no atom moved. All the others leave it out. In our tests on six compounds, our DFT code and VASP differed by 0.01 eV per atom on average in the coupling's effect on the formation energy.", "The hull is built from a list of measured and predicted phases of these elements, in the same method. Most of those were relaxed by a learned potential and then loosely by DFT, which in a few left the potential's cell as it was.", "In our tests the cohesive energies of 22 transition metals missed by 0.4 eV per atom on average, and a compound carries its elements' errors in proportion.", "The states at the Fermi level are averaged over about 0.1 eV.", "A label such as Pt1 counts that element's sites, in the structure's order.", "The formation energy is relative to fcc Pt, grey Sn and diamond Ge.", "Our list of phases has no other structure of this formula, so none was compared.", "r²SCAN puts grey tin, the reference for Sn, about 0.1 eV per atom too far below white tin, the metal (against the real difference in Mehl et al., arXiv:2010.07168). So a metal's formation energy can be about 0.1 eV too high for each Sn atom, as our fit to measured intermetallics also finds, with a wide scatter. That changes its energy above the hull only where elemental Sn is a competing phase."], "values": {"formation_energy_eV_per_atom": -0.43, "energy_above_hull_meV_per_atom": 63, "cohesive_energy_eV_per_atom": 4.9, "band_gap_eV": 0.0, "states_at_fermi_level_per_eV_per_atom": 0.33, "unenhanced_sommerfeld_coefficient_mJ_per_K2_per_mol_of_atoms": 0.79, "density_g_per_cm3": 11.5, "volume_Å3_per_atom": 19.97, "magnetic_order": "none", "formation_energy_with_spin_orbit_eV_per_atom": -0.405, "band_gap_with_spin_orbit_eV": 0.0, "states_at_fermi_level_with_spin_orbit_per_eV_per_atom": 0.34, "dimensions_of_bonding": 3, "is_polar": false, "nearest_neighbours_Å": {"Pt–Ge": 2.45, "Pt–Sn": 2.69}, "neighbours": {"Pt1": "4 Ge at 2.54 Å, 2 Sn at 2.75 Å and 2 Pt at 2.79 Å", "Pt2": "3 Ge (1 at 2.45 and 2 at 2.60 Å), 3 Sn (2 at 2.69 and 1 at 2.86 Å) and 1 Pt at 2.79 Å", "Sn": "4 Pt (2 at 2.69, 1 at 2.75 and 1 at 2.86 Å) and 1 Sn at 3.06 Å", "Ge": "5 Pt (1 at 2.45, 2 at 2.54 and 2 at 2.60 Å)"}, "shortest_distances_of_other_pairs_Å": {"Ge–Ge": 3.23, "Sn–Ge": 3.55}, "lowest_mixture_of_other_formulas": [{"formula": "PtSn", "space_group": "P6_3/mmc", "share_of_atoms": 0.571, "formation_energy_eV_per_atom": -0.607, "structure_is_from": "the Materials Project"}, {"formula": "Pt2Ge3", "space_group": "Pnma", "share_of_atoms": 0.357, "formation_energy_eV_per_atom": -0.408, "structure_is_from": "the Materials Project"}, {"formula": "Ge", "share_of_atoms": 0.071}], "energy_above_that_mixture_meV_per_atom": 63}, "structure": {"cell": {"a": 12.631, "b": 3.913, "c": 6.377, "beta": 117.51}, "sites": [["Pt", "2a", 0, 0, 0], ["Pt", "4i", 0.2489, 0, 0.2205], ["Sn", "4i", 0.1179, 0, 0.4864], ["Ge", "4i", 0.3816, 0, 0.0364]], "relaxed_in": "r²SCAN", "before_relaxation": {"source": "a calculated one from the Alexandria database", "space_group": "C2/m", "cell": {"a": 12.816, "b": 3.98, "c": 6.353, "beta": 117.54}, "sites": [["Pt", "2a", 0, 0, 0], ["Pt", "4i", 0.2485, 0, 0.2113], ["Sn", "4i", 0.1218, 0, 0.4906], ["Ge", "4i", 0.3866, 0, 0.0422]]}}, "notes_on_the_results": {"notes": ["DFT reaches this structure both by itself and after a learned potential has taken the relaxation's first steps. No distortion of lower symmetry was looked for, except any that an order of spins or orbitals brings, so the crystal may be unstable against one.", "No lower state came from starting with parallel spins."]}, "run_times": {"relaxation_and_ground_state": ["The learned potential PET-MAD, first guess at the structure, which DFT may not use (7 atoms): 12 s on 4 vCPUs (AMD EPYC).", "Our DFT code, r²SCAN single point, 5 runs (7 atoms): from 11 s (72 k-points, spin-polarised) to 19 s (240 k-points, spin-polarised, light settings) on 4 vCPUs (AMD EPYC), summing to 70 s.", "Our DFT code, r²SCAN single point (7 atoms, 648 k-points): 10 s on 16 vCPUs (AMD EPYC).", "Our DFT code, r²SCAN relaxation (7 atoms, 288 k-points, 9 steps): 18 s on 16 vCPUs (AMD EPYC).", "Our DFT code, r²SCAN relaxation (7 atoms, 120 k-points, 5 steps): 14 s on 4 vCPUs (AMD EPYC).", "Our DFT code, r²SCAN single point with band energies (7 atoms, 320 k-points, bands at 414 k-points): 7 s on 16 vCPUs (AMD EPYC).", "Our DFT code, r²SCAN single point with density of states (7 atoms, 135 k-points, 1,080-point k-mesh for the density of states): 12 s on 16 vCPUs (AMD EPYC).", "Our DFT code, r²SCAN+SOC single point with density of states (7 atoms, 135 k-points, 1,080-point k-mesh for the density of states): 33 s on 16 vCPUs (AMD EPYC).", "Together these used 28 vCPU-minutes."]}}